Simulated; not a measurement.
{"material": "amorphous SiO₂/largely crystalline HfO₂ with an oxide layer of 75% Be and 25% Ge", "family": "dipole layers between amorphous silica and largely crystalline hafnia", "design": {"dopant": "Be", "codopant": "Ge", "share": 25}, "added_cations_1e14_per_cm2": {"Be": 5.44, "Ge": 1.81}, "method": "Learned potentials made this structure. NEP89 quenched the two films, and PET-MAD relaxed them, and then, with every mass set to 25 u, melted the middle of the stack at 5000 K, held it at 3200 K for 4.5 ps, cooled it to 1400 K in 9 ps and then to 100 K, and relaxed it. r²SCAN at 500 eV (PAW, Γ point, dipole correction) then relaxed it for up to 12 steps, towards 0.12 eV/Å. Atoms tagged 0 stayed where the potentials put them, and those tagged 2 moved as one body. The undoped stacks' and crystalline oxides' values were calculated beforehand in the DFT code, with the same PAW files. A threshold shift is the vacuum step of a blank, which is the same stack with a layer of HfO₂, less this stack's.", "check_against_measurements": "This method missed its check: for six elements, differences between mean shifts were 0.32 V off, where 0.25 was allowed and predicting no change gives 0.44. That supports a large change's direction, and not its size. The other quantities are unchecked. No measured shift was compared for Be. No measured shift was compared for Ge.", "limits": "There is no silicon channel, gate metal or fixed charge, and the layer was put at the interface by hand. The potentials have no explicit long-range electrostatics. PET-MAD's energies favour large dipoles more than r²SCAN's do, so it probably exaggerates differences between layers. The slab's free faces can set its gap. The melt's height is fixed by an assumed volume for each oxide, which the added thickness mostly repeats.", "note": "This is one small glass. Its step scatters from glass to glass by 0.6 to 1.2 V, depending on the layer, so only the mean of many is a prediction. A state's shares are as the DFT code divides it among the atoms, and another division would give other shares.", "zero_of_the_shifts": "The blank only adds HfO₂ to HfO₂, which should shift nothing, yet its vacuum step lies 0.26 ± 0.05 V from that of the stack with no layer, for an unknown cause. So the zero of these shifts is unsure by about that much, and those from the blank were mostly more negative than the measured ones.", "threshold_shift_of_all_cells_V": {"mean": 0.095, "standard_error": 0.079, "cells": 124, "mean_from_the_stack_with_no_layer": 0.355}, "r2SCAN": {"vacuum_step_hafnia_less_silica_eV": -2.035, "slab_gap_eV": 3.505, "highest_filled_state_shares": {"O": 0.95, "Si": 0.03, "Hf": 0.01, "Ge": 0.0, "Be": 0.02}, "lowest_empty_state_shares": {"O": 0.43, "Si": 0.0, "Hf": 0.45, "Ge": 0.1, "Be": 0.01}, "threshold_shift_V": 0.745, "largest_force_left_eV_per_angstrom": 0.05, "dopants": {"Be": {"effective_coordination_number": 3.34, "oxygen_bond_angstrom": 1.596, "share_of_its_oxygens_on_Si": 0.56, "share_of_its_oxygens_on_Hf": 0.5}, "Ge": {"effective_coordination_number": 3.95, "oxygen_bond_angstrom": 1.772, "share_of_its_oxygens_on_Si": 0.12, "share_of_its_oxygens_on_Hf": 0.75}}, "Si_O_Si_bridges": 41, "oxygens_on_one_Si": 15, "O_O_bonds": 0}, "structure_from_the_learned_potentials": {"cell_angstrom": [10.5, 10.5, 28.0], "elements": "O O O Si O Si Si Si Si O O O Si O O Si O O Si O Si O O Si O Si O Si O Si O O O O O Si O O Si O Si O O O O O O Si O O O O O O O Si O Si Si Si Si O Si O O O O O Si O O O O Hf O Hf Hf O O O O O O O O O Hf Hf O O O Hf O Hf O O O O Hf O Hf O O O Hf O Hf Hf O O O O Hf Hf Hf O Hf Hf O Hf O O O Hf Hf Hf O O O Hf O Hf O O O O O O O O Hf O O O O O Ge Be O Be O Be O Be O O O Be Be O O Ge", "tags": "101001111001011111000011000010001111110101010010000100011110101101010100221221221222211121211122222122112111212212211112111122121221112121111222111111111111111111", "positions_angstrom": [[2.608, 5.551, 10.423], [8.64, 5.703, 7.692], [2.018, 9.71, 9.323], [5.654, 4.928, 6.883], [6.681, 10.021, 8.992], [5.37, 0.411, 8.855], [9.551, 3.618, 10.895], [3.329, 6.659, 11.346], [1.56, 4.816, 9.421], [6.353, 4.644, 8.329], [8.553, 8.902, 7.574], [9.163, 2.091, 10.631], [1.719, 0.686, 8.673], [4.781, 1.23, 12.704], [7.272, 8.204, 12.624], [9.123, 0.559, 11.14], [4.377, 9.689, 8.439], [0.035, 0.38, 11.987], [2.967, 1.622, 6.104], [2.766, 3.223, 5.793], [8.082, 9.222, 9.072], [2.188, 3.916, 8.162], [7.919, 7.88, 10.001], [2.562, 3.373, 12.951], [8.873, 7.211, 5.545], [7.969, 4.474, 8.539], [9.904, 9.843, 5.533], [2.728, 4.519, 6.747], [6.818, 5.919, 11.354], [0.227, 0.651, 6.074], [0.451, 7.987, 6.915], [4.494, 1.259, 5.611], [5.789, 3.459, 11.278], [9.183, 10.142, 9.816], [8.478, 4.475, 10.051], [3.258, 8.722, 9.085], [1.489, 1.54, 10.011], [1.928, 5.983, 16.516], [8.563, 2.838, 6.151], [1.248, 2.413, 12.774], [8.208, 5.837, 6.122], [4.834, 1.192, 10.171], [2.876, 1.287, 7.698], [3.337, 3.059, 11.561], [8.455, 3.114, 7.765], [5.592, 3.574, 6.017], [9.558, 3.8, 12.544], [9.53, 8.482, 6.361], [0.432, 0.506, 7.69], [6.58, 5.996, 6.074], [1.726, 0.815, 5.412], [3.779, 7.927, 10.426], [4.114, 5.325, 7.008], [0.811, 6.047, 8.701], [7.326, 1.817, 5.736], [7.801, 7.204, 11.494], [2.82, 9.921, 17.106], [4.321, 1.487, 14.244], [2.306, 9.762, 15.476], [1.43, 6.865, 7.449], [4.736, 2.218, 11.402], [1.761, 5.754, 6.298], [5.832, 4.896, 12.077], [0.516, 4.025, 10.355], [8.563, 4.352, 5.466], [2.519, 7.36, 12.612], [5.712, 1.647, 7.85], [4.448, 5.79, 12.154], [5.797, 2.002, 6.279], [9.215, 6.582, 12.067], [2.737, 7.598, 8.079], [9.898, 2.016, 5.77], [8.167, 3.041, 20.774], [9.641, 10.04, 22.159], [8.883, 7.84, 16.372], [9.642, 3.04, 22.159], [1.803, 8.29, 21.056], [7.079, 8.093, 18.904], [0.436, 4.788, 22.527], [2.916, 6.54, 20.771], [4.51, 5.735, 15.291], [5.637, 6.542, 20.578], [8.495, 1.291, 22.588], [3.244, 4.79, 22.586], [8.165, 6.543, 20.775], [4.306, 7.813, 18.365], [3.592, 3.251, 18.327], [2.625, 6.512, 18.36], [0.436, 8.291, 22.53], [5.893, 10.001, 17.438], [5.636, 10.04, 20.578], [4.254, 9.908, 18.535], [2.083, 4.864, 13.352], [0.727, 4.188, 16.793], [0.39, 3.039, 20.571], [5.685, 1.29, 22.534], [2.919, 3.04, 20.771], [8.496, 8.292, 22.588], [4.39, 3.039, 22.161], [4.526, 1.422, 18.4], [7.054, 1.292, 21.063], [3.243, 1.291, 22.584], [6.855, 6.163, 16.792], [7.959, 0.462, 16.249], [7.055, 4.791, 21.061], [9.445, 9.993, 18.305], [5.888, 6.438, 18.501], [7.896, 9.266, 17.498], [0.387, 10.039, 20.572], [9.419, 5.038, 17.427], [0.388, 6.541, 20.572], [8.497, 4.793, 22.587], [6.147, 1.596, 17.057], [7.052, 8.292, 21.064], [1.806, 4.789, 21.056], [1.847, 1.142, 18.984], [9.683, 5.538, 13.66], [2.793, 6.254, 14.639], [7.114, 4.763, 18.984], [4.387, 10.04, 22.162], [3.297, 0.407, 14.866], [9.882, 1.54, 14.406], [2.356, 3.075, 16.882], [6.196, 4.68, 15.512], [1.804, 1.291, 21.055], [9.641, 6.541, 22.159], [7.398, 1.74, 18.733], [5.685, 4.79, 22.532], [0.133, 3.982, 14.892], [4.388, 6.539, 22.162], [5.64, 3.04, 20.577], [0.892, 10.052, 18.378], [0.363, 7.012, 14.534], [5.234, 3.467, 16.988], [3.243, 8.29, 22.584], [0.709, 9.447, 16.226], [0.436, 1.291, 22.527], [1.78, 4.726, 18.869], [1.723, 8.29, 18.941], [8.259, 5.536, 14.962], [8.488, 3.408, 18.486], [2.915, 10.041, 20.772], [8.164, 10.041, 20.775], [5.684, 8.29, 22.537], [9.278, 9.46, 14.027], [4.219, 5.246, 18.522], [10.095, 8.443, 15.19], [10.482, 2.856, 13.682], [5.628, 1.537, 15.141], [1.093, 1.436, 11.455], [6.225, 4.451, 13.575], [2.175, 8.591, 13.436], [7.954, 0.222, 12.157], [7.988, 9.459, 12.99], [7.71, 3.05, 16.376], [10.033, 2.397, 17.266], [3.515, 2.911, 14.187], [8.468, 6.091, 16.473], [10.419, 0.054, 13.544], [1.319, 9.777, 13.934], [2.889, 8.304, 14.901], [9.014, 1.819, 15.902]]}, "structure_after_r2SCAN": {"cell_angstrom": [10.5, 10.5, 28.0], "elements": "O O O Si O Si Si Si Si O O O Si O O Si O O Si O Si O O Si O Si O Si O Si O O O O O Si O O Si O Si O O O O O O Si O O O O O O O Si O Si Si Si Si O Si O O O O O Si O O O O Hf O Hf Hf O O O O O O O O O Hf Hf O O O Hf O Hf O O O O Hf O Hf O O O Hf O Hf Hf O O O O Hf Hf Hf O Hf Hf O Hf O O O Hf Hf Hf O O O Hf O Hf O O O O O O O O Hf O O O O O Ge Be O Be O Be O Be O O O Be Be O O Ge", "tags": "101001111001011111000011000010001111110101010010000100011110101101010100221221221222211121211122222122112111212212211112111122121221112121111222111111111111111111", "positions_angstrom": [[2.664, 5.571, 10.344], [8.64, 5.703, 7.692], [2.087, 9.732, 9.34], [5.654, 4.928, 6.883], [6.681, 10.021, 8.992], [5.365, 0.385, 8.796], [9.577, 3.597, 10.843], [3.41, 6.678, 11.231], [1.578, 4.822, 9.401], [6.353, 4.644, 8.329], [8.553, 8.902, 7.574], [9.16, 2.087, 10.555], [1.719, 0.686, 8.673], [4.83, 1.294, 12.562], [7.366, 8.168, 12.606], [9.135, 0.566, 11.088], [4.4, 9.672, 8.31], [0.058, 0.395, 11.906], [2.967, 1.622, 6.104], [2.766, 3.223, 5.793], [8.082, 9.222, 9.072], [2.188, 3.916, 8.162], [7.947, 7.878, 9.972], [2.589, 3.415, 12.814], [8.873, 7.211, 5.545], [7.969, 4.474, 8.539], [9.904, 9.843, 5.533], [2.728, 4.519, 6.747], [6.818, 5.952, 11.235], [0.227, 0.651, 6.074], [0.451, 7.987, 6.915], [4.494, 1.259, 5.611], [5.789, 3.483, 11.084], [9.201, 10.138, 9.78], [8.494, 4.472, 10.043], [3.306, 8.735, 9.027], [1.493, 1.57, 9.978], [2.021, 5.984, 16.294], [8.563, 2.838, 6.151], [1.315, 2.404, 12.694], [8.208, 5.837, 6.122], [4.772, 1.151, 10.087], [2.876, 1.287, 7.698], [3.348, 3.107, 11.418], [8.455, 3.114, 7.765], [5.592, 3.574, 6.017], [9.603, 3.747, 12.486], [9.53, 8.482, 6.361], [0.432, 0.506, 7.69], [6.58, 5.996, 6.074], [1.726, 0.815, 5.412], [3.91, 7.934, 10.33], [4.114, 5.325, 7.008], [0.811, 6.047, 8.701], [7.326, 1.817, 5.736], [7.851, 7.183, 11.443], [2.884, 9.986, 16.922], [4.399, 1.576, 14.094], [2.414, 9.809, 15.286], [1.43, 6.865, 7.449], [4.733, 2.25, 11.249], [1.761, 5.754, 6.298], [5.865, 4.888, 11.931], [0.548, 4.038, 10.352], [8.563, 4.352, 5.466], [2.59, 7.397, 12.469], [5.712, 1.647, 7.85], [4.482, 5.786, 12.09], [5.797, 2.002, 6.279], [9.265, 6.522, 11.954], [2.737, 7.598, 8.079], [9.898, 2.016, 5.77], [8.208, 3.084, 20.527], [9.681, 10.083, 21.911], [8.984, 7.798, 16.194], [9.683, 3.083, 21.911], [1.844, 8.333, 20.808], [7.107, 8.13, 18.676], [0.477, 4.831, 22.279], [2.957, 6.583, 20.524], [4.62, 5.741, 15.116], [5.678, 6.585, 20.33], [8.536, 1.334, 22.34], [3.285, 4.833, 22.338], [8.206, 6.586, 20.528], [4.365, 7.834, 18.086], [3.682, 3.275, 18.127], [2.689, 6.557, 18.125], [0.476, 8.334, 22.282], [5.946, 10.025, 17.202], [5.677, 10.084, 20.33], [4.333, 9.926, 18.317], [2.063, 4.903, 13.198], [0.834, 4.19, 16.651], [0.43, 3.082, 20.323], [5.725, 1.333, 22.287], [2.959, 3.084, 20.523], [8.536, 8.336, 22.34], [4.431, 3.082, 21.914], [4.593, 1.438, 18.212], [7.094, 1.335, 20.815], [3.284, 1.334, 22.337], [6.95, 6.188, 16.571], [8.012, 0.483, 16.067], [7.096, 4.834, 20.814], [9.491, 9.957, 18.06], [5.942, 6.46, 18.245], [7.948, 9.249, 17.244], [0.428, 10.082, 20.324], [9.501, 5.047, 17.258], [0.428, 6.584, 20.325], [8.537, 4.836, 22.339], [6.219, 1.616, 16.88], [7.092, 8.335, 20.817], [1.846, 4.832, 20.808], [1.877, 1.2, 18.757], [9.853, 5.514, 13.522], [2.92, 6.29, 14.433], [7.182, 4.794, 18.754], [4.428, 10.083, 21.914], [3.418, 0.472, 14.728], [9.983, 1.52, 14.301], [2.462, 3.082, 16.68], [6.3, 4.667, 15.319], [1.845, 1.334, 20.808], [9.682, 6.584, 21.911], [7.464, 1.756, 18.55], [5.726, 4.833, 22.284], [0.226, 3.948, 14.779], [4.429, 6.582, 21.914], [5.68, 3.083, 20.33], [0.941, 10.101, 18.143], [0.506, 7.037, 14.354], [5.326, 3.501, 16.839], [3.284, 8.333, 22.336], [0.807, 9.443, 16.037], [0.476, 1.334, 22.279], [1.827, 4.766, 18.641], [1.783, 8.333, 18.702], [8.394, 5.51, 14.778], [8.575, 3.436, 18.308], [2.956, 10.084, 20.524], [8.205, 10.084, 20.527], [5.724, 8.333, 22.289], [9.384, 9.456, 13.904], [4.27, 5.283, 18.322], [10.195, 8.418, 15.043], [10.548, 2.839, 13.585], [5.73, 1.682, 14.955], [1.121, 1.435, 11.408], [6.303, 4.4, 13.397], [2.275, 8.629, 13.292], [7.976, 0.213, 12.107], [8.064, 9.448, 12.926], [7.801, 3.066, 16.212], [10.117, 2.389, 17.129], [3.575, 2.992, 14.036], [8.56, 6.078, 16.28], [10.505, 0.063, 13.444], [1.45, 9.841, 13.764], [3.009, 8.344, 14.744], [9.091, 1.83, 15.763]]}, "run_times": ["melt and quench of 2 cells with the learned potential PET-MAD, 64 runs (162 atoms): 2,275 to 5,627 s each on 4 vCPUs (AMD EPYC, Intel Xeon).", "r²SCAN relaxation, 128 runs (162 atoms): 109 to 960 s each on 16 vCPUs (AMD EPYC, Intel Xeon).", "HSE06 single point, 4 runs (162 atoms): 334 to 816 s each on 16 vCPUs (AMD EPYC, Intel Xeon)."]}